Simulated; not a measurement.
{"formula": "ZnAuF6", "space_group": "P2_1/c", "property": "lattice thermal conductivity", "of": {"temperature_K": 600}, "method": {"name": "the phonons' Boltzmann equation with three-phonon, four-phonon and isotope scattering but none by spins, and wave-like tunnelling between branches, on forces from r²SCAN", "program": "The DFT code, phono3py 4.13 and FourPhonon 1.3, with our own scripts for the force constants", "known_error": "In our tests near 300 K, some in PBEsol, crystals that were too anharmonic for this method or had imaginary modes came out at 0.3 to 4 times the measured value."}, "notes": ["The crystal is taken as perfectly ordered, and any mixing of its elements on one kind of site, as in a solid solution, would usually lower the conductivity, and greatly if their masses differ widely.", "An element's sites are numbered in the order in which the structure lists them.", "Wavevectors q are in the reciprocal axes of the conventional cell.", "The values leave out spin–orbit coupling.", "The remaining notes are on the crystal's structure and ground state.", "r²SCAN can choose the wrong magnetic order, or give one to a crystal that really has none."], "caution": "Some of these results are doubtful; see the notes after them.", "structure": {"cell": {"a": 5.245, "b": 5.422, "c": 9.04, "beta": 123.32}, "sites": [["Zn", "2a", 0, 0, 0], ["Au", "2d", 0.5, 0, 0.5], ["F", "4e", 0.0963, 0.2009, 0.4319], ["F", "4e", 0.2749, 0.6915, 0.4404], ["F", "4e", 0.3783, 0.0433, 0.2552]], "relaxed_in": "r²SCAN", "starting_structure": "a calculated one from the Alexandria database"}, "values": {"conductivity_W_per_m_K": null}, "ground_state": {"method": "r²SCAN", "program": "dft", "energy_above_hull_meV_per_atom": 55, "magnetic_order": "antiferromagnetic"}, "notes_on_the_results": {"notes": ["Those differ slightly, which adds to the error of any difference between the runs, and can by itself fail a check.", "The conductivity isn't settled, since at 600 K the calculated widths of its phonons are on average 10.3% of their frequencies, and we trust this perturbation theory only up to 8%. The fitted force constants give no imaginary phonon.", "The solution itself came to 2.00 W/(m K), as a mean over directions. That and the figures below may be far off, and count as no values. In our tests, crystals that were too anharmonic mostly came out at 0.4 to 0.9 times their measured conductivities, but CuI at 4 times. The force constants were fitted to the forces in 46 randomly displaced supercells, with Born charges found by perturbation theory with PBEsol+U, on the crystal as relaxed in that, with a U of 2.5 eV on Au.", "By direction, the solution came to 1.81 W/(m K) along a, 2.13 along b and 1.86 along c, and its principal values are 1.74, 2.13 and 2.14. The lowest lies 24° from a.", "The forces are those of the antiferromagnetic state that was calculated, at 0 K. Its spins then have less symmetry than the crystal, so the fit averages the force constants over their domains, and misses the harmonic forces by 1.3%. Heat that the spins carry is left out, and so is their scattering of phonons. That scattering would lower the lattice's part, above all where the spins are disordered. In our test at 300 K, MnF₂, MnO and MnTe, and NiO and Fe₂O₃ with a U, came out at 0.7 to 1.4 times their measured conductivities, but Cr₂O₃ at 3.4 times.", "The heat capacity is 2.95 MJ/(m³ K). In displacements as large as classical thermal motion's, the cubic forces are 29% of the harmonic ones. The strongest bonds set that figure, which says little of a loosely held atom. Over all the modes, most of which carry little heat, the phonons' widths are on average 10.3% of their frequencies. Four-phonon collisions make 19% of the scattering of those that carry the heat.", "Half of the heat is carried by phonons below 43 cm⁻¹, and nine tenths below 100, in a spectrum that reaches 605 and whose widest gap runs from 335 to 393. Half is carried by free paths of over 7.4 nm, in modes that hold 1.6% of the heat capacity. Half is carried by phonons that are faster than 2.3 km/s, and half by those that live longer than 3.0 ps. These medians follow whichever modes still carry the heat, so more scattering can raise them.", "By frequency, in steps of 20 cm⁻¹ from zero, the shares of the heat are 10, 35, 26, 15, 4, 1, 2, 1, 0 and 0%, with 5% above 200. By branch, counted from the lowest at each wavevector, the first 6 carry 30, 27, 16, 7, 6 and 3%, and the other 42 together 10%.", "These are the 8 modes with the largest shares of the heat on this mesh of 495 wavevectors, each with its number of equivalent wavevectors, its frequency, speed and lifetime, and their joint share: branch 2 at q = (1/11, 1/9, 0), ×4, 21 cm⁻¹, 3.5 km/s, 9.3 ps, 1.9%; branch 2 at q = (1/11, 1/9, −1/5), ×4, 24 cm⁻¹, 3.7 km/s, 7.5 ps, 1.7%; branch 3 at q = (1/11, 0, −1/5), ×2, 22 cm⁻¹, 3.9 km/s, 10 ps, 1.6%; branch 1 at q = (1/11, 1/9, −1/5), ×4, 14 cm⁻¹, 1.8 km/s, 27 ps, 1.5%; branch 3 at q = (1/11, 0, 0), ×2, 20 cm⁻¹, 3.2 km/s, 15 ps, 1.5%; branch 2 at q = (0, 1/9, 1/5), ×4, 24 cm⁻¹, 3.4 km/s, 7.8 ps, 1.5%; branch 1 at q = (1/11, 1/9, 0), ×4, 13 cm⁻¹, 1.8 km/s, 28 ps, 1.4%; branch 1 at q = (0, 1/9, 1/5), ×4, 24 cm⁻¹, 3.4 km/s, 7.0 ps, 1.3%. The modes nearest Γ also stand for the longer waves that the mesh misses, so their shares, and those of the lowest frequencies, depend on the mesh. The four-phonon rates are sampled at random, so the lifetime and share of a mode that is scattered mostly that way can be far off.", "It would be 18% higher without four-phonon scattering, the same with one isotope of each element, and the same by relaxation times, which treat every collision as resisting the flow. Tunnelling between modes gives 26% of it, or 0.53 W/(m K), which is left out of the shares of the heat above. Our own correction for the longest sound waves, which phono3py's mesh samples poorly, gives 7% of the conductivity. In grains of 100 nm, whose walls scatter every phonon, it is 1.82 W/(m K), or 91% as much. That includes 0.53 W/(m K) of tunnelling, which was calculated again with the walls' scattering added to the modes' widths. Of the heat in those grains, tunnelling aside, half is carried below 47 cm⁻¹ and nine tenths below 119, and the lowest three branches carry 70%. With tunnelling, the conductivity within such a grain is 1.65 W/(m K) along a, 1.93 along b and 1.69 along c. Tunnelling isn't calculated again for the mean values without four-phonon scattering and with one isotope of each element, but is held at 0.53 W/(m K).", "By the fitted force constants, the lowest optical mode at Γ is 48 cm⁻¹, moving the atoms mostly along a, with 54% of its kinetic energy on Au, 31% on F (15% on F1 and 10% on F2) and 16% on Zn; and the lowest mode of the waves that double the cell, at q = (0, 0, 1/2), is 28 cm⁻¹, moving the atoms mostly along b, with 53% of its kinetic energy on Au, 30% on F (11% on F2 and 10% on F1) and 17% on Zn. Under 40 cm⁻¹ the fit can be off by tens of cm⁻¹, and can hide a weak instability. A mode can be low because its atoms are heavy, so these shares needn't show which atom is held most loosely.", "At 600 K its phonons are strongly damped. Heat then also shifts their frequencies, which is left out, and can change the value by a third or more.", "A separate calculation of its harmonic spectrum, by frozen waves, found no imaginary mode at its own wavevectors.", "The remaining notes are on the crystal's structure and ground state.", "Without a U, the gap in r²SCAN of a compound with moments on an open d shell can be several times too narrow."]}, "run_times": {"this_property": ["Drawing of randomly displaced supercells: 2 s on 4 vCPUs (AMD EPYC).", "r²SCAN single point, 44 runs (spin-polarised): from 31 s (96 atoms, 6 k-points) to 3.8 min (160 atoms, 12 k-points) on 16 vCPUs (AMD EPYC), summing to 54 min.", "r²SCAN single point, 6 runs (spin-polarised): from 3.1 min (96 atoms, 2×2×2 k-mesh) to 68 min (160 atoms, 12 k-points) on 16 vCPUs (AMD EPYC), summing to 1.7 h.", "PBEsol+U single point, 4 runs (32 atoms, spin-polarised): from 10 s (24 k-points) to 62 s (128 k-points) on 16 vCPUs (AMD EPYC), summing to 2.1 min.", "PBEsol+U search for the lowest filling of the orbitals (32 atoms, 8 k-points, spin-polarised, light settings): 12 s on 4 vCPUs (AMD EPYC).", "PBEsol+U relaxation (32 atoms, 45 k-points, spin-polarised, 8 steps): 40 s on 16 vCPUs (AMD EPYC).", "PBEsol+U single point with band energies, 2 runs (32 atoms, 96 k-points, spin-polarised): 41 s (bands at 36 k-points) and 85 s (bands at 174 k-points) on 16 vCPUs (AMD EPYC).", "PBEsol+U DFPT permittivity and Born charges with their ground state (32 atoms, 96 k-points, further k-points of its own for the field's response, spin-polarised): 3.1 min on 16 vCPUs (AMD EPYC).", "phono3py and FourPhonon, phonon Boltzmann transport with three-phonon scattering and randomly sampled four-phonon processes, after a fit of force constants to given forces (16 atoms, 495 three-phonon q-points): 6.7 min on 16 vCPUs (AMD EPYC).", "Together these used 46 vCPU-hours."]}}